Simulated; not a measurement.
{"material": "amorphous SiO₂/largely crystalline HfO₂ with an oxide layer of 75% Mg and 25% B", "family": "dipole layers between amorphous silica and largely crystalline hafnia", "design": {"dopant": "Mg", "codopant": "B", "share": 25}, "added_cations_1e14_per_cm2": {"B": 1.81, "Mg": 5.44}, "method": "Learned potentials made this structure. NEP89 quenched the two films, and PET-MAD relaxed them, and then, with every mass set to 25 u, melted the middle of the stack at 5000 K, held it at 3200 K for 4.5 ps, cooled it to 1400 K in 9 ps and then to 100 K, and relaxed it. r²SCAN at 500 eV (PAW, Γ point, dipole correction) then relaxed it for up to 12 steps, towards 0.12 eV/Å. Atoms tagged 0 stayed where the potentials put them, and those tagged 2 moved as one body. The undoped stacks' and crystalline oxides' values were calculated beforehand in the DFT code, with the same PAW files. A threshold shift is the vacuum step of a blank, which is the same stack with a layer of HfO₂, less this stack's.", "check_against_measurements": "This method missed its check: for six elements, differences between mean shifts were 0.32 V off, where 0.25 was allowed and predicting no change gives 0.44. That supports a large change's direction, and not its size. The other quantities are unchecked.", "limits": "There is no silicon channel, gate metal or fixed charge, and the layer was put at the interface by hand. The potentials have no explicit long-range electrostatics. PET-MAD's energies favour large dipoles more than r²SCAN's do, so it probably exaggerates differences between layers. The slab's free faces can set its gap. The melt's height is fixed by an assumed volume for each oxide, which the added thickness mostly repeats.", "note": "This is one small glass. Its step scatters from glass to glass by 0.6 to 1.2 V, depending on the layer, so only the mean of many is a prediction. A state's shares are as the DFT code divides it among the atoms, and another division would give other shares.", "zero_of_the_shifts": "The blank only adds HfO₂ to HfO₂, which should shift nothing, yet its vacuum step lies 0.26 ± 0.05 V from that of the stack with no layer, for an unknown cause. So the zero of these shifts is unsure by about that much, and those from the blank were mostly more negative than the measured ones. This layer's mean shift is negative from the blank and positive from the stack with no layer, so the calculation doesn't show which way it moves a threshold.", "threshold_shift_of_all_cells_V": {"mean": -0.248, "standard_error": 0.075, "cells": 127, "mean_from_the_stack_with_no_layer": 0.017}, "r2SCAN": {"vacuum_step_hafnia_less_silica_eV": -2.427, "slab_gap_eV": 3.569, "highest_filled_state_shares": {"O": 0.95, "Si": 0.03, "Hf": 0.0, "Mg": 0.02, "B": 0.0}, "lowest_empty_state_shares": {"O": 0.39, "Si": 0.0, "Hf": 0.61, "Mg": 0.0, "B": 0.0}, "threshold_shift_V": 1.137, "largest_force_left_eV_per_angstrom": 0.097, "dopants": {"B": {"effective_coordination_number": 2.97, "oxygen_bond_angstrom": 1.384, "share_of_its_oxygens_on_Si": 0.17, "share_of_its_oxygens_on_Hf": 0.83}, "Mg": {"effective_coordination_number": 3.87, "oxygen_bond_angstrom": 2.008, "share_of_its_oxygens_on_Si": 0.53, "share_of_its_oxygens_on_Hf": 0.58}}, "Si_O_Si_bridges": 40, "oxygens_on_one_Si": 17, "O_O_bonds": 0}, "structure_from_the_learned_potentials": {"cell_angstrom": [10.5, 10.5, 28.0], "elements": "O Si O Si O O O Si Si Si Si O O O O O O O Si O O O O O O O O Si Si O O O Si Si Si Si O O O O O Si O Si Si O O Si O O O Si Si Si O O Si O O O O O O O O O O Si Si O O Si O O O Hf Hf O O O O Hf Hf O O Hf O O O Hf Hf O Hf O O O O O O Hf Hf Hf O Hf Hf O O O O O O O O O Hf Hf Hf O O O O Hf Hf O O O Hf O O Hf O Hf Hf O Hf O O O O Hf O O O O O Mg B O Mg O O O O O Mg O O Mg Mg Mg B", "tags": "00011100100010000111001100100010110000110000111000011111110011111011111012211122112222122111112111222211121111111112222122222211112121212212222211111111111111111", "positions_angstrom": [[5.39, 8.342, 5.702], [2.246, 3.444, 5.786], [2.34, 6.485, 7.77], [3.628, 8.938, 10.773], [8.867, 5.112, 10.461], [4.416, 6.912, 14.528], [1.194, 2.421, 5.068], [0.856, 8.887, 6.284], [8.958, 4.02, 9.241], [4.861, 2.137, 6.4], [2.404, 6.354, 6.14], [0.125, 1.775, 7.393], [9.685, 9.459, 10.356], [1.341, 10.381, 5.846], [5.27, 7.155, 8.017], [6.27, 3.005, 6.412], [5.158, 4.375, 8.26], [3.623, 2.922, 10.259], [2.645, 1.555, 10.666], [2.594, 4.406, 13.735], [3.773, 2.955, 5.493], [7.704, 4.504, 8.296], [9.56, 7.258, 11.777], [2.021, 2.034, 12.029], [3.962, 6.274, 5.772], [1.108, 8.76, 7.882], [2.535, 8.107, 9.92], [6.443, 4.4, 7.265], [5.823, 9.786, 6.315], [7.312, 9.922, 5.726], [7.491, 0.351, 10.266], [1.628, 7.661, 5.546], [2.44, 3.182, 14.79], [7.51, 1.953, 10.601], [0.986, 2.712, 8.373], [5.941, 8.342, 8.873], [6.418, 5.698, 6.273], [5.719, 9.681, 7.944], [3.334, 0.057, 10.712], [8.434, 9.48, 12.691], [4.353, 1.982, 7.951], [0.433, 1.247, 5.89], [5.031, 0.62, 5.842], [8.786, 10.09, 6.279], [9.727, 8.884, 11.904], [5.101, 8.597, 10.206], [3.176, 9.35, 14.458], [1.553, 7.498, 8.783], [9.752, 8.802, 6.016], [9.444, 0.815, 5.427], [1.853, 4.984, 5.45], [1.993, 4.035, 17.85], [10.168, 6.054, 10.898], [4.301, 8.452, 13.748], [3.717, 8.247, 12.249], [0.458, 4.982, 11.795], [5.638, 6.176, 15.43], [7.863, 2.538, 12.039], [0.121, 3.906, 9.02], [8.699, 10.322, 7.894], [7.525, 8.37, 9.234], [3.733, 2.228, 14.8], [2.366, 4.136, 16.173], [0.404, 6.675, 9.579], [1.58, 1.663, 9.442], [2.088, 3.343, 7.384], [0.593, 9.12, 12.761], [8.38, 9.786, 9.417], [4.824, 2.992, 9.14], [6.117, 2.542, 9.972], [8.679, 2.489, 9.589], [5.295, 6.881, 6.415], [3.311, 7.619, 19.092], [7.624, 0.563, 22.928], [7.296, 9.313, 21.115], [4.29, 5.9, 18.84], [9.644, 9.391, 18.71], [0.523, 7.559, 19.259], [10.065, 0.568, 22.877], [4.767, 9.32, 20.918], [4.945, 1.306, 16.856], [10.098, 2.301, 18.851], [0.933, 4.063, 21.403], [2.373, 4.062, 22.93], [4.814, 7.568, 22.877], [8.77, 5.813, 22.503], [6.128, 4.13, 19.231], [7.624, 4.063, 22.932], [2.046, 2.313, 21.116], [0.884, 9.171, 14.734], [6.977, 7.625, 17.684], [5.781, 9.063, 13.864], [9.075, 6.311, 15.555], [6.013, 0.538, 19.266], [2.374, 0.562, 22.93], [1.244, 2.478, 17.672], [6.996, 7.173, 15.383], [9.092, 4.967, 14.255], [7.296, 2.314, 21.116], [3.518, 5.812, 22.504], [3.519, 9.312, 22.503], [6.183, 4.065, 21.405], [2.961, 9.32, 17.331], [9.564, 5.906, 18.788], [1.732, 7.654, 17.578], [2.046, 9.313, 21.115], [3.385, 0.716, 19.001], [8.159, 9.223, 17.154], [7.18, 0.588, 15.312], [10.497, 6.15, 17.058], [3.476, 3.752, 18.63], [5.205, 6.36, 17.042], [2.436, 5.711, 17.912], [8.024, 5.886, 17.334], [4.734, 2.119, 18.735], [0.932, 0.563, 21.404], [8.77, 2.314, 22.505], [10.065, 4.068, 22.874], [10.019, 2.32, 20.919], [0.694, 4.262, 19.114], [7.624, 7.563, 22.929], [0.934, 7.563, 21.402], [8.769, 9.313, 22.504], [2.374, 7.562, 22.928], [10.018, 9.322, 20.918], [10.017, 5.822, 20.918], [4.353, 9.385, 18.8], [0.549, 0.502, 19.306], [0.948, 2.492, 14.661], [7.686, 9.343, 14.463], [2.046, 5.812, 21.115], [6.971, 0.469, 17.272], [6.183, 7.563, 21.404], [1.702, 0.501, 15.705], [6.183, 0.563, 21.403], [8.508, 7.656, 19.099], [7.296, 5.812, 21.117], [10.065, 7.568, 22.874], [5.808, 7.47, 19.307], [3.519, 2.312, 22.505], [4.768, 2.319, 20.921], [4.814, 4.067, 22.876], [4.814, 0.565, 22.876], [4.767, 5.822, 20.92], [5.703, 9.26, 17.306], [1.794, 0.417, 17.733], [0.688, 1.2, 15.028], [5.756, 4.641, 15.122], [5.542, 2.762, 15.492], [0.391, 9.217, 17.214], [8.762, 0.879, 18.314], [1.644, 7.409, 15.513], [8.553, 3.824, 18.82], [9.453, 8.178, 14.874], [3.685, 0.356, 15.575], [10.142, 0.405, 14.746], [6.8, 2.692, 17.56], [9.08, 3.946, 12.62], [2.027, 3.933, 11.985], [2.655, 5.879, 14.968], [7.212, 3.597, 18.497]]}, "structure_after_r2SCAN": {"cell_angstrom": [10.5, 10.5, 28.0], "elements": "O Si O Si O O O Si Si Si Si O O O O O O O Si O O O O O O O O Si Si O O O Si Si Si Si O O O O O Si O Si Si O O Si O O O Si Si Si O O Si O O O O O O O O O O Si Si O O Si O O O Hf Hf O O O O Hf Hf O O Hf O O O Hf Hf O Hf O O O O O O Hf Hf Hf O Hf Hf O O O O O O O O O Hf Hf Hf O O O O Hf Hf O O O Hf O O Hf O Hf Hf O Hf O O O O Hf O O O O O Mg B O Mg O O O O O Mg O O Mg Mg Mg B", "tags": "00011100100010000111001100100010110000110000111000011111110011111011111012211122112222122111112111222211121111111112222122222211112121212212222211111111111111111", "positions_angstrom": [[5.39, 8.342, 5.702], [2.246, 3.444, 5.786], [2.34, 6.485, 7.77], [3.63, 8.993, 10.735], [8.815, 5.212, 10.345], [4.101, 6.974, 14.418], [1.194, 2.421, 5.068], [0.856, 8.887, 6.284], [8.958, 4.044, 9.232], [4.861, 2.137, 6.4], [2.404, 6.354, 6.14], [0.125, 1.775, 7.393], [9.635, 9.475, 10.323], [1.341, 10.381, 5.846], [5.27, 7.155, 8.017], [6.27, 3.005, 6.412], [5.158, 4.375, 8.26], [3.584, 2.975, 10.234], [2.632, 1.577, 10.648], [2.275, 4.475, 13.578], [3.773, 2.955, 5.493], [7.704, 4.504, 8.296], [9.515, 7.272, 11.779], [1.976, 2.091, 11.986], [3.962, 6.274, 5.772], [1.108, 8.76, 7.882], [2.549, 8.136, 9.898], [6.443, 4.4, 7.265], [5.823, 9.786, 6.315], [7.312, 9.922, 5.726], [7.44, 0.382, 10.204], [1.628, 7.661, 5.546], [1.969, 3.248, 14.584], [7.511, 1.965, 10.608], [0.986, 2.712, 8.373], [5.941, 8.342, 8.873], [6.418, 5.698, 6.273], [5.719, 9.681, 7.944], [3.36, 0.113, 10.675], [8.213, 9.49, 12.555], [4.353, 1.982, 7.951], [0.433, 1.247, 5.89], [5.031, 0.62, 5.842], [8.786, 10.09, 6.279], [9.559, 8.902, 11.851], [5.104, 8.613, 10.204], [2.919, 9.393, 14.423], [1.553, 7.498, 8.783], [9.752, 8.802, 6.016], [9.444, 0.815, 5.427], [1.853, 4.984, 5.45], [1.464, 4.128, 17.651], [10.097, 6.062, 10.885], [4.145, 8.577, 13.767], [3.678, 8.386, 12.232], [0.348, 4.932, 11.759], [5.243, 6.11, 15.285], [7.945, 2.456, 12.065], [0.121, 3.906, 9.02], [8.699, 10.322, 7.894], [7.519, 8.368, 9.23], [3.227, 2.269, 14.69], [1.772, 4.194, 15.968], [0.432, 6.686, 9.62], [1.576, 1.656, 9.426], [2.088, 3.343, 7.384], [0.373, 9.251, 12.749], [8.337, 9.804, 9.389], [4.824, 3.0, 9.141], [6.091, 2.582, 10.042], [8.667, 2.521, 9.602], [5.295, 6.881, 6.415], [2.833, 7.718, 18.894], [7.077, 0.687, 22.756], [6.749, 9.437, 20.943], [3.823, 5.98, 18.657], [9.144, 9.522, 18.492], [0.018, 7.704, 19.112], [9.518, 0.692, 22.705], [4.22, 9.443, 20.746], [4.435, 1.374, 16.73], [9.542, 2.409, 18.677], [0.386, 4.186, 21.232], [1.826, 4.185, 22.758], [4.267, 7.691, 22.705], [8.223, 5.937, 22.332], [5.587, 4.29, 19.075], [7.077, 4.186, 22.76], [1.5, 2.436, 20.944], [0.536, 9.207, 14.697], [6.484, 7.721, 17.443], [5.622, 9.205, 14.002], [8.651, 6.396, 15.401], [5.48, 0.636, 19.113], [1.827, 0.686, 22.758], [0.686, 2.573, 17.492], [6.61, 7.019, 15.257], [8.946, 4.968, 14.249], [6.749, 2.438, 20.944], [2.971, 5.936, 22.333], [2.972, 9.435, 22.331], [5.636, 4.188, 21.233], [2.432, 9.473, 17.171], [9.061, 6.037, 18.626], [1.259, 7.734, 17.462], [1.499, 9.437, 20.943], [2.862, 0.849, 18.845], [7.649, 9.372, 16.783], [6.678, 1.004, 15.194], [10.04, 6.342, 16.941], [2.934, 3.824, 18.441], [4.766, 6.359, 16.883], [1.964, 5.793, 17.717], [7.585, 5.952, 17.233], [4.224, 2.243, 18.563], [0.386, 0.687, 21.232], [8.223, 2.437, 22.333], [9.518, 4.192, 22.702], [9.472, 2.444, 20.748], [0.172, 4.382, 18.919], [7.078, 7.686, 22.757], [0.387, 7.687, 21.23], [8.222, 9.436, 22.332], [1.827, 7.685, 22.756], [9.471, 9.446, 20.746], [9.47, 5.946, 20.746], [3.839, 9.516, 18.628], [0.018, 0.62, 19.136], [0.429, 2.563, 14.31], [7.594, 9.777, 14.371], [1.499, 5.935, 20.943], [6.437, 0.584, 17.115], [5.636, 7.687, 21.232], [1.157, 0.623, 15.474], [5.636, 0.686, 21.231], [8.0, 7.843, 18.847], [6.749, 5.936, 20.946], [9.518, 7.692, 22.702], [5.329, 7.542, 19.111], [2.972, 2.436, 22.334], [4.222, 2.442, 20.749], [4.267, 4.191, 22.704], [4.268, 0.688, 22.704], [4.22, 5.945, 20.748], [5.205, 9.352, 17.172], [1.278, 0.562, 17.583], [0.134, 1.29, 14.781], [5.259, 4.576, 14.976], [5.181, 2.657, 15.208], [-0.091, 9.324, 17.018], [8.238, 0.952, 18.157], [1.274, 7.473, 15.392], [8.019, 3.922, 18.713], [9.1, 8.286, 14.757], [3.184, 0.448, 15.473], [9.538, 0.507, 14.595], [6.267, 2.767, 17.506], [9.295, 3.712, 12.808], [2.029, 3.991, 11.739], [2.287, 5.971, 14.78], [6.685, 3.715, 18.383]]}, "run_times": ["melt and quench of 2 cells with the learned potential PET-MAD, 64 runs (161 atoms): 2,740 to 5,607 s each on 4 vCPUs (AMD EPYC, Intel Xeon).", "r²SCAN relaxation, 128 runs (161 atoms): 110 to 922 s each on 16 vCPUs (AMD EPYC, Intel Xeon).", "HSE06 single point, 4 runs (161 atoms): 529 to 701 s each on 16 vCPUs (AMD EPYC, Intel Xeon)."]}